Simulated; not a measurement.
{"title": "Diffusion of H through ordered Ta₄N₃, as an interstitial", "series": ["H in conducting nitrides, between the sites", "Light impurities in ordered Ta₄N₃, between the sites"], "method": "Plane-wave PAW DFT in VASP 6.6.1, in a neutral periodic cell of the ideal crystal, of fixed size, with no spin–orbit coupling. The supercells have no spin, though PBEsol tested the guest's main structures for a moment. The learned potentials PET-MAD-S 1.6 and PET-OMat-S 1.0 proposed structures and shaped the optimiser's steps, and give none of the values. r²SCAN relaxed them with quicker settings: a coarse 2×2×2 k-mesh, a smearing of 0.2 eV, a cutoff of 400 eV, and softer PAW datasets, some with fewer semicore shells. Those also gave the guest's force constants, by central differences with the host held still. Its final energies are single points at 500 eV, with the recommended or harder datasets, on a 5×5×5 mesh in the coarse mesh's density (Harris's energy), extrapolated from a smearing of 0.1 eV to none. For those each structure was given any symmetry that it had within 0.1 Å, and stretched to those datasets' lattice, which was relaxed at 800 eV. r²SCAN+rVV10, PBEsol and RPBE gave single points at those structures on the coarse mesh, stretched to each one's own lattice (for r²SCAN+rVV10 only to first order, by the pressure), and take r²SCAN's correction for the mesh and its force constants. Each relaxed its own gases and elements.", "search": "Between them the potentials found 52 forms and tried 285 paths. r²SCAN's runs on those that could matter numbered 79 for single points, 3 for relaxations and 2 for searches for saddles. Each new saddle that converged was followed down to its ends. Twenty random cases were searched again, harder and from another seed but with the same potentials. They gave no path that was over 0.02 eV (1%) lower. The guest may push out a host atom that stays near, but the crystal has no other defect. In a real film, grain boundaries are often much faster than the lattice.", "definitions": "A migration barrier is the highest saddle of the lowest path found on which the guest can travel without end in those directions, over its lowest form. Directions are on the conventional cell's three axes. The diffusivity is a lone interstitial's, from harmonic transition-state theory for each hop found, summed over the crystal's network of them. It counts only the guest's own vibrations, and leaves out the host's, tunnelling, recrossing, expansion, melting and changes of phase. The theory fails where a barrier is under a few kT, and an error of 0.1 eV is 0.75 decades at 400 °C. The activation energy and D₀ are those of the tangent to ln D against 1/kT. The permeability is the interstitials' steady flux times a film's thickness, with 1 bar of each named gas on one side and no guest on the other. It assumes a dilute solution, surfaces in equilibrium with the gases, and that no compound of the guest forms, so under a reactive gas it's only a coefficient, to be scaled down to the guest's real activity. A relaxation volume is the defect's swelling of the crystal at a fixed shape: the rise in the cell's pressure times its volume, over the bulk modulus for an even scaling of the perfect crystal. A free crystal's can differ much where the crystal is anisotropic or its atoms shift under pressure, and a small one even in sign. The strain energy is roughly what the even swelling would release, and hasn't been taken off.", "known_errors": "The main method was set against measurements of hydrogen in compounds: 1 of its activation energies was off by 22% (0.10 eV too high). That had too few cases for a verdict. Any other quantity here is unchecked. In tests, a still finer mesh moved barriers by up to 0.04 eV (3%) in eight cases, harder datasets at 600 eV by up to 0.01 eV (1%) in six, and a self-consistent density by as much in five. The fine mesh's own correction can be 0.2 eV (about 10%), so the path that the coarse one chose may not be quite the lowest. The cell's size wasn't tested. Relaxation volumes come from the coarse mesh, and were up to 12% off for five interstitials, and probably about 20% for copper's vacancy, though one doubtful test gave 50%. A hop that seemed to lie well under the highest had only one single point, which can miss its top.", "host": {"name": "ordered Ta₄N₃", "structure": "Nb₄N₃ type, which is rock salt with ordered vacancies on a quarter of the nitrogen sites", "space_group": "I4/mmm (139)", "r²SCAN lattice constants, Å": [4.386, 4.386, 8.591], "r²SCAN bulk modulus, under a uniform stretch with no relaxation, GPa": 327, "supercell": "112 sites, about 12 Å or more from their images", "formation energy, eV per atom": {"r²SCAN": -1.03, "r²SCAN+rVV10": -1.1, "PBEsol": -1.1, "RPBE": -0.75}, "r²SCAN mean Bader charges, e": {"Ta": 1.38, "N": -1.84}}, "values": {"migration barrier within the (0 0 1) plane, eV": {"static": {"r²SCAN": 2.89, "r²SCAN+rVV10": 2.94, "PBEsol": 3.2, "RPBE": 2.78}, "with zero-point energies": {"r²SCAN": 2.98, "r²SCAN+rVV10": 3.04, "PBEsol": 3.29, "RPBE": 2.87}}, "migration barrier in all three dimensions, eV": {"static": {"r²SCAN": 3.18, "r²SCAN+rVV10": 3.24, "PBEsol": 3.49, "RPBE": 3.11}, "with zero-point energies": {"r²SCAN": 3.31, "r²SCAN+rVV10": 3.36, "PBEsol": 3.62, "RPBE": 3.24}}, "agreement": "r²SCAN, r²SCAN+rVV10, PBEsol and RPBE put the lowest static barrier from 2.78 to 3.20 eV, a spread of 15% of r²SCAN's value.", "diffusivity in the fastest direction": {"direction, in r²SCAN at 400 °C": "within the (0 0 1) plane", "log₁₀ D, with D in m²/s": {"100 °C": {"r²SCAN": -45.7, "r²SCAN+rVV10": -46.4, "PBEsol": -49.8, "RPBE": -44.2}, "400 °C": {"r²SCAN": -27.7, "r²SCAN+rVV10": -28.1, "PBEsol": -30.0, "RPBE": -26.9}, "800 °C": {"r²SCAN": -19.5, "r²SCAN+rVV10": -19.7, "PBEsol": -20.9, "RPBE": -18.9}}, "activation energy at 400 °C, eV": {"r²SCAN": 2.97, "r²SCAN+rVV10": 3.03, "PBEsol": 3.28, "RPBE": 2.86}, "log₁₀ D₀ at 400 °C, with D₀ in m²/s": {"r²SCAN": -5.5, "r²SCAN+rVV10": -5.5, "PBEsol": -5.5, "RPBE": -5.5}}, "diffusivity in the slowest direction": {"direction, in r²SCAN at 400 °C": "along [0 0 1]", "log₁₀ D, with D in m²/s": {"100 °C": {"r²SCAN": -50.1, "r²SCAN+rVV10": -50.8, "PBEsol": -54.2, "RPBE": -49.1}, "400 °C": {"r²SCAN": -30.2, "r²SCAN+rVV10": -30.6, "PBEsol": -32.5, "RPBE": -29.6}, "800 °C": {"r²SCAN": -21.0, "r²SCAN+rVV10": -21.3, "PBEsol": -22.5, "RPBE": -20.7}}, "activation energy at 400 °C, eV": {"r²SCAN": 3.3, "r²SCAN+rVV10": 3.35, "PBEsol": 3.6, "RPBE": 3.23}, "log₁₀ D₀ at 400 °C, with D₀ in m²/s": {"r²SCAN": -5.5, "r²SCAN+rVV10": -5.5, "PBEsol": -5.5, "RPBE": -5.5}}, "r²SCAN's diffusivity of deuterium over that of H": {"100 °C": 1.68, "400 °C": 1.03, "800 °C": 0.84}, "log₁₀ of the permeability in the fastest direction, in atoms m⁻¹ s⁻¹": {"under H₂": {"100 °C": {"r²SCAN": -20.2, "r²SCAN+rVV10": -20.1, "PBEsol": -18.4, "RPBE": -19.5}, "400 °C": {"r²SCAN": -2.4, "r²SCAN+rVV10": -2.4, "PBEsol": -1.4, "RPBE": -2.1}, "800 °C": {"r²SCAN": 5.8, "r²SCAN+rVV10": 5.9, "PBEsol": 6.4, "RPBE": 6.1}}}}, "the lowest form, in r²SCAN": {"form": "The guest lies 1.98 Å from the nearest site, which is one of Ta.", "guest's nearest atoms' distances, Å": {"Ta": [2.05, 2.05, 2.19, 2.19, 2.19, 2.19]}, "guest's Bader charge, e": -0.67, "guest's Bader volume, Å³": 4.4, "quanta of the guest's vibrations, meV": [54, 54, 147], "relaxation volume, Å³": 0.5, "strain energy of the fixed cell, eV": 0.0, "atoms around the guest (x y z from it, Å)": "Ta 0.00 0.00 -2.05; Ta 0.00 0.00 2.05; Ta 0.00 2.19 0.00; Ta 0.00 -2.19 0.00; Ta -2.19 0.00 0.00; Ta 2.19 0.00 0.00; N 0.00 -2.20 2.15; N 0.00 2.20 -2.15; N 0.00 2.20 2.15; N 0.00 -2.20 -2.15; N -2.20 0.00 2.15; N -2.20 0.00 -2.15; N 2.20 0.00 -2.15; N 2.20 0.00 2.15; N -2.19 -2.19 0.00; N -2.19 2.19 0.00; N 2.19 2.19 0.00; N 2.19 -2.19 0.00"}, "the highest saddle for travel within the (0 0 1) plane, in r²SCAN": {"on a hop in which": "the guest moves 4.39 Å", "form": "The guest lies 1.13 Å from the nearest site, which is one of N.", "guest's nearest atoms' distances, Å": {"Ta": [1.66, 1.82], "N": [1.67]}, "guest's Bader charge, e": -0.41, "guest's Bader volume, Å³": 3.4, "quanta of the guest's vibrations across the path, meV": [144, 294], "relaxation volume, Å³": 4.8, "strain energy of the fixed cell, eV": 0.02, "atoms around the guest (x y z from it, Å)": "Ta 0.00 -0.39 -1.62; N 0.00 -0.62 1.55; Ta 0.00 1.55 0.95; N 0.00 1.77 -1.25; Ta 2.13 -0.53 1.01; Ta -2.13 -0.53 1.01; N 2.17 -0.52 -1.18; N -2.17 -0.52 -1.18; N 0.00 -2.63 -1.14; Ta 0.00 -2.68 1.05; Ta 2.18 1.66 -0.99; Ta -2.18 1.66 -0.99"}, "the highest saddle for travel in all three dimensions, in r²SCAN": {"on a hop in which": "the guest moves 5.3 Å", "form": "The guest lies 1.55 Å from the nearest site, which is one of N.", "guest's nearest atoms' distances, Å": {"Ta": [1.63, 1.63], "N": [1.8, 1.8]}, "guest's Bader charge, e": -0.39, "guest's Bader volume, Å³": 2.9, "quanta of the guest's vibrations across the path, meV": [144, 362], "relaxation volume, Å³": 4.7, "strain energy of the fixed cell, eV": 0.02, "atoms around the guest (x y z from it, Å)": "Ta 1.15 -1.15 0.15; Ta -1.15 1.15 -0.15; N 1.28 1.28 0.00; N -1.28 -1.28 0.00; N 1.10 -1.10 -2.14; N -1.10 1.10 2.14; Ta 1.11 1.10 -2.13; Ta 1.10 1.11 2.13; Ta -1.11 -1.10 2.13; Ta -1.10 -1.11 -2.13; N 3.29 -1.09 0.01; N 1.09 -3.29 0.01; N -1.09 3.29 -0.01; N -3.29 1.09 -0.01"}, "path": {"about": "These hops can be repeated without end, with any steps between forms that differ by under 0.35 Å, which are taken to have no barrier and aren't listed. Energies here are r²SCAN's with the quicker settings, which can be 0.1 eV or more off, over form A, which is the lowest. A form with no energy wasn't fully relaxed in DFT, and its shape may be a learned potential's.", "forms": {"A": {"energy, eV": 0.0, "form": "The guest lies 1.98 Å from the nearest site, which is one of Ta.", "guest's nearest atoms' distances, Å": {"Ta": [2.05, 2.05, 2.19, 2.19, 2.19, 2.19]}}}, "hops": [{"from": "A", "to": "A", "in which": "the guest moves 4.39 Å", "top, eV": 2.96}]}, "run_times": ["a perfect crystal, relaxed in r²SCAN in VASP, 3 runs (1 to 7 atoms): 60 to 3,399 s each on 32 vCPUs (AMD EPYC, Intel Xeon).", "a perfect crystal, relaxed in PBEsol in VASP, 2 runs (1 to 7 atoms): 65 to 1,309 s each on 32 vCPUs (AMD EPYC, Intel Xeon).", "a perfect crystal, relaxed in RPBE in VASP, 2 runs (1 to 7 atoms): 53 to 1,514 s each on 32 vCPUs (AMD EPYC).", "a perfect crystal, relaxed in r²SCAN+rVV10 in VASP, 2 runs (1 to 7 atoms): 73 to 2,271 s each on 32 vCPUs (AMD EPYC, Intel Xeon).", "a reference gas, relaxed in r²SCAN in VASP, with its vibrations, 2 runs (2 atoms): 197 to 351 s each on 16 vCPUs (AMD EPYC).", "a reference gas, relaxed in PBEsol in VASP, with its vibrations, 2 runs (2 atoms): 131 to 195 s each on 16 vCPUs (AMD EPYC).", "a reference gas, relaxed in RPBE in VASP, with its vibrations, 2 runs (2 atoms): 90 to 185 s each on 16 vCPUs (AMD EPYC).", "a reference gas, relaxed in r²SCAN+rVV10 in VASP, with its vibrations, 2 runs (2 atoms): 550 to 1,448 s each on 16 vCPUs (AMD EPYC).", "single points in r²SCAN and r²SCAN+rVV10 in VASP, with Bader charges by critic2, and r²SCAN's levels on the fine mesh, 4 runs (112 to 113 atoms): 2,156 to 4,835 s each on 32 vCPUs (AMD EPYC).", "a PBEsol single point in VASP, on the coarse mesh, 4 runs (112 to 113 atoms): 635 to 981 s each on 16 vCPUs (AMD EPYC, Intel Xeon).", "a RPBE single point in VASP, on the coarse mesh, 4 runs (112 to 113 atoms): 631 to 971 s each on 16 vCPUs (AMD EPYC).", "a search for forms and paths with the learned potential PET-MAD-S 1.6, which only proposes structures (113 atoms): 5,171 s on 8 vCPUs (AMD EPYC).", "a search for forms and paths with the learned potential PET-OMat-S 1.0, which only proposes structures (113 atoms): 2,391 s on 8 vCPUs (AMD EPYC).", "the choice of the next runs, with any further paths from the learned potential PET-MAD-S 1.6, 7 runs: 2 to 10 s each on 4 vCPUs (AMD EPYC, Intel Xeon).", "a r²SCAN single point in VASP, to screen a proposed structure, 79 runs (113 atoms): 429 to 1,257 s each on 16 vCPUs (AMD EPYC, Intel Xeon).", "a r²SCAN relaxation in VASP, with the guest's force constants, 3 runs (113 atoms): 2,656 to 4,047 s each on 32 vCPUs (AMD EPYC, Intel Xeon).", "a r²SCAN search for a saddle in VASP, with the guest's force constants and a descent to its ends, 2 runs (113 atoms): 10,245 to 12,341 s each on 32 vCPUs (AMD EPYC).", "PBEsol single points in VASP, with and without spin, 2 runs (113 atoms): 1,396 to 1,597 s each on 16 vCPUs (AMD EPYC)."]}